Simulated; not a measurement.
{"formula": "NdPt3B", "space_group": "P4mm", "property": "Bader charges", "method": {"name": "r²SCAN, with Bader's analysis of the density", "program": "our DFT code", "known_error": "In our tests on ten compounds of lanthanides with 4f in the core, our DFT code's charge on the lanthanide was 0.03 to 0.08 e higher than VASP's, and no other element's differed by more."}, "notes": ["Sites are numbered by element in the order of the structure's list, and are given only where an element's atoms differ by 0.05 e or more.", "A Bader charge is not an oxidation state: in a salt it's usually smaller, and in an alloy it also counts how the atoms share the space.", "Our own script averages the atoms' charges, and gives any maximum of the density on a bond between two like atoms of a non-metal or metalloid to those atoms.", "Electrons between the atoms, as in an electride, count as an atom's unless the density has a maximum there.", "The values leave out spin–orbit coupling.", "The remaining notes are on the crystal's structure and ground state.", "Nd is calculated as trivalent, with its 4f electrons held in the core, so their moment and levels are left out. Its PAW file is pslibrary's, regenerated with an added f projector that was set by agreement with VASP.", "The ground state's values with spin–orbit coupling are our DFT code's without it, plus the changes that VASP finds in r²SCAN, since our DFT code can't add it with our PAW files that hold 4f electrons in the core."], "structure": {"cell": {"a": 4.02, "c": 5.079}, "sites": [["Nd", "1a", 0, 0, 0], ["Pt", "1b", 0.5, 0.5, 0.1162], ["Pt", "2c", 0.5, 0, 0.5168], ["B", "1b", 0.5, 0.5, 0.704]], "relaxed_in": "r²SCAN", "starting_structure": "a measured one from the Crystallography Open Database"}, "values": {"mean_charges_e": {"Nd": 1.77, "Pt": -0.7, "B": 0.33}, "charges_of_unlike_sites_e": {"Pt1": -0.93, "Pt2": -0.58}, "mean_basin_volumes_Å3": {"Nd": 16.7, "Pt": 19.5, "B": 6.9}}, "ground_state": {"method": "r²SCAN", "program": "our DFT code", "energy_above_hull_meV_per_atom": 0, "magnetic_order_without_4f_moments": "none"}, "run_times": {"this_property": ["Our DFT code, r²SCAN single point with Bader charges (5 atoms, 1,008 k-points): 19 s on 4 vCPUs (AMD EPYC)."]}}